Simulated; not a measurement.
{"material": "amorphous SiO₂/largely crystalline HfO₂ with an oxide layer of 75% Gd and 25% Mg", "family": "dipole layers between amorphous silica and largely crystalline hafnia", "design": {"dopant": "Gd", "codopant": "Mg", "share": 25}, "added_cations_1e14_per_cm2": {"Gd": 5.44, "Mg": 1.81}, "method": "Learned potentials made this structure. NEP89 quenched the two films, and PET-MAD relaxed them, and then, with every mass set to 25 u, melted the middle of the stack at 5000 K, held it at 3200 K for 4.5 ps, cooled it to 1400 K in 9 ps and then to 100 K, and relaxed it. r²SCAN in VASP at 420 eV (PAW, Γ point, dipole correction) then relaxed it for up to 12 steps, towards 0.12 eV/Å. Atoms tagged 0 stayed where the potentials put them, and those tagged 2 moved as one body. A threshold shift is the vacuum step of a blank, which is the same stack with a layer of HfO₂, less this stack's. The learned potential is poor for open 4f shells, so it melted Y in place of Gd, and only the DFT relaxation tells the two apart. There Gd is trivalent, with its 4f electrons held in the core, so their levels are left out of the gap. Our DFT code has no PAW file of Eu, Gd or Yb with 4f in the core, so VASP calculated these cells. The undoped ones are our DFT code's.", "check_against_measurements": "This method missed its check: for six elements, differences between mean shifts were 0.32 V off, where 0.25 was allowed and predicting no change gives 0.44. That supports a large change's direction, and not its size. The other quantities are unchecked. Measured with Gd alone, in other stacks: about −0.35 V from a cap of unknown dose, though +0.11 V without the gate's silicon overlayer (Caraveo-Frescas et al., Applied Physics Letters, 2012).", "limits": "There is no silicon channel, gate metal or fixed charge, and the layer was put at the interface by hand. The potentials have no explicit long-range electrostatics. PET-MAD's energies favour large dipoles more than r²SCAN's do, so it probably exaggerates differences between layers. The slab's free faces can set its gap. The melt's height is fixed by an assumed volume for each oxide, which the added thickness mostly repeats.", "note": "This is one small glass. Its step scatters from glass to glass by 0.6 to 1.2 V, depending on the layer, so only the mean of many is a prediction. A state's shares are of its weight inside VASP's PAW spheres, and another division would give other shares.", "zero_of_the_shifts": "The blank only adds HfO₂ to HfO₂, which should shift nothing, yet its vacuum step lies 0.26 ± 0.05 V from that of the stack with no layer, for an unknown cause. So the zero of these shifts is unsure by about that much, and those from the blank were mostly more negative than the measured ones.", "threshold_shift_of_all_cells_V": {"mean": -0.456, "standard_error": 0.075, "cells": 126, "mean_from_the_stack_with_no_layer": -0.186}, "r2SCAN": {"vacuum_step_hafnia_less_silica_eV": -0.319, "slab_gap_eV": 4.123, "highest_filled_state_shares": {"O": 0.92, "Si": 0.0, "Hf": 0.01, "Gd": 0.07, "Mg": 0.0}, "lowest_empty_state_shares": {"O": 0.44, "Si": 0.18, "Hf": 0.12, "Gd": 0.25, "Mg": 0.01}, "threshold_shift_V": -0.971, "largest_force_left_eV_per_angstrom": 0.098, "dopants": {"Gd": {"effective_coordination_number": 4.88, "oxygen_bond_angstrom": 2.256, "share_of_its_oxygens_on_Si": 0.28, "share_of_its_oxygens_on_Hf": 0.64}, "Mg": {"effective_coordination_number": 3.65, "oxygen_bond_angstrom": 1.979, "share_of_its_oxygens_on_Si": 0.29, "share_of_its_oxygens_on_Hf": 0.57}}, "Si_O_Si_bridges": 45, "oxygens_on_one_Si": 6, "O_O_bonds": 0}, "structure_from_the_learned_potentials": {"cell_angstrom": [10.5, 10.5, 29.0], "elements": "O Si O Si O O O Si Si Si Si O O O O O O O Si O O O O O O O O Si Si O O O Si Si Si Si O O O O O Si O Si Si O O Si O O O Si Si Si O O Si O O O O O O O O O O Si Si O O Si O O O Hf Hf O O O O Hf Hf O O Hf O O O Hf Hf O Hf O O O O O O Hf Hf Hf O Hf Hf O O O O O O O O O Hf Hf Hf O O O O Hf Hf O O O Hf O O Hf O Hf Hf O Hf O O O O Hf O O O O Gd O O Gd Gd O O Gd Gd Mg O Gd Mg O O O O O O", "tags": "0001110010001000011100110010001011000011000011100001111111001111101111101221112211222212211111211122221112111111111222212222221111212121221222221111111111111111111", "positions_angstrom": [[5.39, 8.342, 5.797], [2.246, 3.444, 5.881], [2.34, 6.485, 7.865], [2.502, 9.437, 11.309], [8.983, 5.304, 10.556], [3.605, 6.844, 15.081], [1.194, 2.421, 5.163], [0.856, 8.887, 6.379], [8.965, 4.112, 9.444], [4.861, 2.137, 6.495], [2.404, 6.354, 6.236], [0.125, 1.775, 7.488], [9.691, 9.465, 10.273], [1.341, 10.381, 5.942], [5.27, 7.155, 8.112], [6.27, 3.005, 6.507], [5.158, 4.375, 8.356], [3.577, 3.106, 10.322], [2.458, 2.08, 10.93], [6.296, 8.831, 12.677], [3.773, 2.955, 5.588], [7.704, 4.504, 8.391], [9.794, 7.481, 11.975], [4.866, 6.584, 12.647], [3.962, 6.274, 5.867], [1.108, 8.76, 7.977], [2.41, 8.392, 10.045], [6.443, 4.4, 7.36], [5.823, 9.786, 6.41], [7.312, 9.922, 5.822], [7.391, 0.268, 10.129], [1.628, 7.661, 5.641], [4.229, 5.839, 13.965], [7.346, 1.791, 10.646], [0.986, 2.712, 8.468], [5.941, 8.342, 8.968], [6.418, 5.698, 6.368], [5.719, 9.681, 8.039], [2.987, 0.551, 11.248], [1.073, 9.448, 12.077], [4.353, 1.982, 8.046], [0.433, 1.247, 5.985], [5.031, 0.62, 5.937], [8.786, 10.09, 6.374], [10.004, 9.105, 11.824], [5.215, 8.178, 10.393], [3.692, 8.937, 12.321], [1.553, 7.498, 8.878], [9.752, 8.802, 6.111], [9.444, 0.815, 5.522], [1.853, 4.984, 5.546], [1.466, 4.238, 12.991], [10.249, 6.185, 11.078], [5.076, 8.073, 12.004], [9.048, 10.013, 12.757], [1.834, 2.834, 12.227], [8.349, 0.894, 13.395], [6.002, 2.501, 10.122], [0.121, 3.906, 9.115], [8.699, 10.322, 7.99], [7.547, 8.293, 9.229], [5.306, 4.901, 14.726], [2.854, 5.01, 13.503], [0.44, 6.714, 9.703], [1.44, 1.81, 9.713], [2.088, 3.343, 7.48], [0.577, 4.185, 14.341], [8.357, 9.697, 9.41], [4.762, 3.026, 9.221], [8.584, 2.677, 10.104], [7.361, 1.638, 12.263], [5.295, 6.881, 6.51], [3.27, 5.933, 18.163], [7.801, 0.561, 23.833], [7.473, 9.311, 22.019], [4.75, 5.701, 19.61], [7.342, 0.579, 18.573], [0.819, 7.504, 20.197], [10.242, 0.566, 23.782], [4.944, 9.318, 21.823], [5.12, 9.423, 15.122], [2.11, 4.132, 18.485], [1.111, 4.061, 22.308], [2.55, 4.06, 23.835], [4.992, 7.566, 23.781], [8.947, 5.812, 23.408], [8.84, 3.995, 19.817], [7.801, 4.061, 23.837], [2.224, 2.311, 22.02], [10.02, 2.315, 19.691], [7.397, 7.721, 18.331], [1.356, 7.807, 16.474], [7.446, 3.898, 18.293], [6.08, 2.186, 18.098], [2.551, 0.56, 23.834], [3.415, 2.442, 18.072], [6.532, 7.371, 16.458], [0.825, 0.664, 20.123], [7.473, 2.313, 22.021], [3.696, 5.811, 23.409], [3.696, 9.31, 23.408], [6.361, 4.063, 22.31], [5.709, 4.953, 17.775], [9.846, 5.82, 19.693], [9.942, 9.378, 19.812], [2.223, 9.311, 22.02], [3.576, 7.57, 20.018], [6.128, 9.446, 18.233], [2.424, 4.155, 16.435], [8.027, 4.017, 16.332], [0.825, 4.075, 20.185], [6.119, 4.033, 20.143], [6.125, 0.632, 20.196], [3.444, 9.019, 17.905], [4.711, 2.301, 19.699], [1.11, 0.562, 22.309], [8.947, 2.312, 23.41], [10.242, 4.067, 23.779], [10.196, 2.318, 21.824], [8.832, 7.692, 19.87], [7.802, 7.561, 23.834], [1.111, 7.562, 22.306], [8.946, 9.311, 23.409], [2.551, 7.56, 23.832], [10.195, 9.321, 21.823], [10.195, 5.82, 21.823], [4.635, 9.282, 19.656], [0.8, 9.276, 18.379], [8.706, 9.399, 17.879], [2.068, 7.542, 18.561], [2.223, 5.81, 22.02], [10.379, 9.186, 16.466], [6.361, 7.562, 22.308], [8.674, 2.087, 17.998], [6.36, 0.561, 22.308], [4.211, 1.858, 14.781], [7.474, 5.811, 22.022], [10.242, 7.566, 23.779], [6.112, 7.4, 19.893], [3.696, 2.31, 23.41], [4.946, 2.317, 21.826], [4.991, 4.066, 23.781], [4.992, 0.563, 23.78], [4.945, 5.82, 21.825], [1.633, 5.874, 15.552], [3.623, 0.511, 19.764], [7.252, 0.378, 14.465], [7.174, 8.694, 14.696], [2.05, 0.657, 18.142], [9.218, 8.309, 15.211], [8.247, 5.88, 18.275], [5.058, 0.358, 13.684], [4.44, 3.27, 16.216], [4.451, 8.186, 16.345], [9.404, 1.865, 14.032], [9.909, 2.636, 15.928], [6.686, 5.464, 16.047], [0.776, 5.268, 11.92], [3.562, 4.068, 19.964], [0.696, 5.772, 18.157], [0.471, 0.539, 16.266], [0.735, 2.59, 18.069], [8.769, 0.54, 19.998]]}, "structure_after_r2SCAN": {"cell_angstrom": [10.5, 10.5, 29.0], "elements": "O Si O Si O O O Si Si Si Si O O O O O O O Si O O O O O O O O Si Si O O O Si Si Si Si O O O O O Si O Si Si O O Si O O O Si Si Si O O Si O O O O O O O O O O Si Si O O Si O O O Hf Hf O O O O Hf Hf O O Hf O O O Hf Hf O Hf O O O O O O Hf Hf Hf O Hf Hf O O O O O O O O O Hf Hf Hf O O O O Hf Hf O O O Hf O O Hf O Hf Hf O Hf O O O O Hf O O O O Gd O O Gd Gd O O Gd Gd Mg O Gd Mg O O O O O O", "tags": "0001110010001000011100110010001011000011000011100001111111001111101111101221112211222212211111211122221112111111111222212222221111212121221222221111111111111111111", "positions_angstrom": [[5.39, 8.342, 5.797], [2.246, 3.444, 5.881], [2.34, 6.485, 7.865], [2.527, 9.384, 11.316], [8.979, 5.269, 10.563], [3.74, 6.688, 14.918], [1.194, 2.421, 5.163], [0.856, 8.887, 6.379], [8.964, 4.094, 9.44], [4.861, 2.137, 6.495], [2.404, 6.354, 6.236], [0.125, 1.775, 7.488], [9.719, 9.439, 10.251], [1.341, 10.381, 5.942], [5.27, 7.155, 8.112], [6.27, 3.005, 6.507], [5.158, 4.375, 8.356], [3.6, 3.063, 10.331], [2.477, 2.014, 10.898], [6.372, 8.644, 12.59], [3.773, 2.955, 5.588], [7.704, 4.504, 8.391], [9.796, 7.438, 11.936], [4.84, 6.452, 12.433], [3.962, 6.274, 5.867], [1.108, 8.76, 7.977], [2.414, 8.349, 10.047], [6.443, 4.4, 7.36], [5.823, 9.786, 6.41], [7.312, 9.922, 5.822], [7.399, 0.24, 10.114], [1.628, 7.661, 5.641], [4.311, 5.684, 13.787], [7.359, 1.767, 10.616], [0.986, 2.712, 8.468], [5.941, 8.342, 8.968], [6.418, 5.698, 6.368], [5.719, 9.681, 8.039], [3.006, 0.485, 11.201], [1.094, 9.39, 12.079], [4.353, 1.982, 8.046], [0.433, 1.247, 5.985], [5.031, 0.62, 5.937], [8.786, 10.09, 6.374], [10.028, 9.054, 11.803], [5.169, 8.225, 10.351], [3.727, 8.875, 12.315], [1.553, 7.498, 8.878], [9.752, 8.802, 6.111], [9.444, 0.815, 5.522], [1.853, 4.984, 5.546], [1.499, 4.181, 12.887], [10.261, 6.152, 11.04], [5.088, 7.977, 11.946], [9.027, 9.94, 12.707], [1.787, 2.751, 12.154], [8.404, 0.869, 13.323], [6.031, 2.487, 10.08], [0.121, 3.906, 9.115], [8.699, 10.322, 7.99], [7.549, 8.276, 9.219], [5.45, 4.77, 14.48], [2.935, 4.859, 13.35], [0.407, 6.71, 9.653], [1.476, 1.774, 9.663], [2.088, 3.343, 7.48], [0.608, 4.147, 14.225], [8.375, 9.672, 9.406], [4.774, 3.02, 9.221], [8.602, 2.645, 10.079], [7.356, 1.589, 12.229], [5.295, 6.881, 6.51], [3.444, 5.799, 17.953], [8.024, 0.415, 23.575], [7.695, 9.165, 21.762], [4.946, 5.573, 19.384], [7.543, 0.454, 18.33], [1.035, 7.334, 19.955], [10.464, 0.42, 23.524], [5.167, 9.172, 21.566], [5.268, 9.323, 15.004], [2.325, 3.988, 18.282], [1.333, 3.915, 22.051], [2.773, 3.914, 23.577], [5.214, 7.42, 23.524], [9.169, 5.665, 23.151], [9.067, 3.868, 19.569], [8.023, 3.915, 23.579], [2.446, 2.165, 21.763], [10.22, 2.178, 19.459], [7.612, 7.574, 18.113], [1.632, 7.775, 16.283], [7.636, 3.785, 18.091], [6.27, 2.055, 17.862], [2.774, 0.414, 23.577], [3.618, 2.328, 17.89], [6.726, 7.233, 16.249], [1.027, 0.528, 19.879], [7.696, 2.167, 21.764], [3.918, 5.665, 23.152], [3.919, 9.164, 23.151], [6.583, 3.917, 22.052], [5.907, 4.871, 17.58], [10.069, 5.686, 19.443], [10.133, 9.257, 19.582], [2.446, 9.165, 21.762], [3.799, 7.444, 19.792], [6.365, 9.3, 18.034], [2.617, 3.994, 16.239], [8.12, 3.87, 16.116], [1.039, 3.955, 19.94], [6.339, 3.885, 19.899], [6.348, 0.506, 19.951], [3.668, 8.892, 17.713], [4.929, 2.164, 19.479], [1.332, 0.415, 22.051], [9.169, 2.166, 23.152], [10.464, 3.921, 23.521], [10.418, 2.172, 21.567], [9.053, 7.557, 19.612], [8.024, 7.415, 23.576], [1.333, 7.416, 22.049], [9.169, 9.165, 23.151], [2.773, 7.414, 23.575], [10.417, 9.174, 21.565], [10.417, 5.674, 21.566], [4.87, 9.152, 19.431], [0.991, 9.128, 18.173], [8.897, 9.265, 17.629], [2.295, 7.434, 18.362], [2.446, 5.664, 21.762], [10.59, 9.056, 16.269], [6.583, 7.415, 22.051], [8.861, 1.979, 17.793], [6.582, 0.415, 22.05], [4.186, 1.716, 14.614], [7.696, 5.664, 21.765], [10.464, 7.42, 23.522], [6.33, 7.252, 19.66], [3.918, 2.164, 23.153], [5.168, 2.171, 21.568], [5.213, 3.919, 23.524], [5.214, 0.417, 23.523], [5.167, 5.674, 21.567], [1.715, 5.762, 15.479], [3.862, 0.374, 19.533], [7.356, 0.357, 14.44], [7.38, 8.613, 14.562], [2.276, 0.515, 17.898], [9.472, 8.143, 15.003], [8.479, 5.744, 18.038], [5.143, 0.259, 13.549], [4.652, 3.128, 16.032], [4.593, 8.022, 16.142], [9.53, 1.835, 13.815], [10.093, 2.553, 15.761], [6.837, 5.334, 15.814], [0.837, 5.244, 11.825], [3.787, 3.942, 19.739], [0.891, 5.639, 17.87], [0.608, 0.41, 16.044], [0.937, 2.464, 17.854], [8.975, 0.406, 19.745]]}, "run_times": ["melt and quench of 2 cells with the learned potential PET-MAD, 64 runs (163 atoms): 2,871 to 4,697 s each on 4 vCPUs (AMD EPYC).", "r²SCAN relaxation in VASP, 126 runs (163 atoms): 988 to 4,144 s each on 16 vCPUs (AMD EPYC, Intel Xeon).", "HSE06 single point in VASP, 4 runs (163 atoms): 1,244 to 1,640 s each on 16 vCPUs (AMD EPYC, Intel Xeon)."]}